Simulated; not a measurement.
{"formula": "AuZn2", "space_group": "Cmcm", "property": "plasma frequency and Fermi velocity", "method": {"name": "r²SCAN", "program": "The DFT code and BoltzTraP2 26.3.1", "known_error": "In our tests on 28 metals, its plasma frequencies missed the measured ones by 13% in the median and were mostly too high, most of all in the magnets Fe and FeSn, at 1.7 and 2.6 times the measured."}, "notes": ["BoltzTraP2 interpolated the bands from 390 irreducible k-points. The sums over the Fermi surface are at 300 K, without spin–orbit coupling. The plasma frequency is Drude's, unscreened. All electrons are taken to have one mean free path λ, which isn't calculated. Correlations that make electrons heavier are left out."], "caution": "The crystal's structure or ground state is in some doubt; see the notes after the results.", "values": {"plasma_frequency_eV": 8.17, "rms_fermi_velocity_1e5_m_per_s": 12.5, "resistivity_times_mean_free_path_1e-16_ohm_m2": 9.63, "lowest_plasma_frequency_eV": 7.45, "highest_plasma_frequency_eV": 8.53, "resistivity_times_mean_free_path_along_best_axis_1e-16_ohm_m2": 8.9, "resistivity_times_mean_free_path_along_worst_axis_1e-16_ohm_m2": 11.0}, "structure": {"cell": {"a": 3.017, "b": 14.099, "c": 4.301}, "sites": [["Au", "4c", 0, 0.1117, 0.25], ["Zn", "4c", 0, 0.4435, 0.25], ["Zn", "4c", 0, 0.772, 0.25]], "relaxed_in": "r²SCAN", "starting_structure": "a calculated one from the Open Quantum Materials Database"}, "ground_state": {"method": "r²SCAN", "program": "dft", "energy_above_hull_meV_per_atom": 20, "magnetic_order": "none"}, "notes_on_the_results": {"notes": ["The plasma frequency is 8.53 eV along c, 8.47 along b and 7.45 along a, with a root mean square of 8.17. On their own k-mesh, these sums have 0.25 states per eV and atom at the Fermi level.", "The resistivity times λ is 8.90 × 10⁻¹⁶ Ω m² along b, 9.20 along c and 11.0 along a, with a harmonic mean of 9.63.", "The remaining notes are on the crystal's structure and ground state.", "Another structure of this formula, one built by analogy with a form of Mg₂Au, in space group Pnma, lies 19 meV per atom below the crystal."]}, "run_times": {"this_property": ["r²SCAN single point with band energies, 2 runs (6 atoms, 480 k-points): 20 s (bands at 168 k-points) and 29 s (bands at 320 k-points) on 4 vCPUs (Intel Xeon).", "r²SCAN single point with band energies (6 atoms, 480 k-points, bands at 390 k-points): 6 s on 16 vCPUs (AMD EPYC).", "BoltzTraP2, band interpolation and Boltzmann transport, 2 runs (6 atoms, 3 bands): 6 s (168 irreducible k-points) and 7 s (390 irreducible k-points) on 4 vCPUs (AMD EPYC).", "Together these used 5.7 vCPU-minutes."]}}